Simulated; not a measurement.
{"formula": "Ca4PtAu3", "space_group": "Pmm2", "property": "optical response and colour of a metal", "method": {"name": "r²SCAN", "program": "dft", "known_error": "In our tests on 21 metals, its reflectance near 633 nm missed the measured one by 4 percentage points in the median, but by 19 to 28 in copper, TiN and AuAl₂, and in an earlier test by 38 in VN."}, "notes": ["The spectrum is that of independent particles, without local fields or spin–orbit coupling. The free electrons' damping isn't calculated, but taken as 0.1 eV. The transitions between bands are smeared by 0.1 eV, and their lifetimes, which would smooth peaks and dips, are left out.", "A reflectance is a flat surface's at normal incidence, and the colour is that of its mirror reflection in daylight. They and ε are means over polarisations. The film is free-standing and has that mean ε, and the sunlight is AM1.5G. The sphere is far smaller than the wavelength, and a value for a range is a mean over photon energy. The dip is the lowest clear local minimum from 390 to 750 nm, and its place is only rough.", "r²SCAN puts the filled d bands of Au too high, so any transitions from them begin too low, in a true metal by some tenths of an eV.", "The lowest plasmon is taken as the first energy at which ε₁ rises through zero with an ε₂ under 2, or under 5 if that zero is sharp. The strongest peak of energy loss can lie far higher. Over 8 eV ε₁ often grazes zero, so the plasmon can be many eV wide, and another zero could have counted. Its energy hasn't been tested against measurement."], "values": {"unscreened_plasma_energy_of_free_electrons_eV": 4.29, "least_unscreened_plasma_energy_over_polarisations_eV": 3.47, "polarisation_of_plasmon_and_onset": "along b", "lowest_plasmon_eV": 8.27, "interband_onset_eV": null, "reflectance_percent": {"450 nm": 45, "550 nm": 44, "633 nm": 42, "650 nm": 42}, "permittivity_at_633_nm": {"ε1": 0.56, "ε2": 10}, "dip_in_reflectance": {"wavelength_nm": 650, "reflectance_percent": 42}, "interband_ε2": {"0.5 eV": 24, "0.75 eV": 17, "1 eV": 21, "1.25 eV": 15, "1.5 eV": 11, "2 eV": 10, "3 eV": 9.3, "5 eV": 4.7}, "colour_CIELAB": {"L*": 72, "a*": 0, "b*": -1, "C*": 1}, "sunlight_absorbed_by_an_opaque_piece_percent": 46, "daylight_through_a_10_nm_film_percent": 38, "width_of_hyperbolic_range_eV": 0.0, "absorption_of_a_small_sphere_in_water_um2_per_um3": {"400 to 700 nm": 24, "700 to 1350 nm": 10}, "mean_interband_ε2_from_800_to_2500_nm": 17}, "structure": {"cell": {"a": 4, "b": 4.527, "c": 10.865}, "sites": [["Ca", "1a", 0, 0, 0], ["Ca", "1b", 0, 0.5, 0.2936], ["Ca", "1c", 0.5, 0, 0.5197], ["Ca", "1d", 0.5, 0.5, 0.7883], ["Pt", "1a", 0, 0, 0.7292], ["Au", "1b", 0, 0.5, 0.5724], ["Au", "1c", 0.5, 0, 0.2312], ["Au", "1d", 0.5, 0.5, 0.0711]], "relaxed_in": "r²SCAN", "starting_structure": "a calculated one from the Alexandria database"}, "ground_state": {"method": "r²SCAN", "program": "dft", "energy_above_hull_meV_per_atom": 4, "magnetic_order": "none"}, "notes_on_the_results": {"notes": ["The free electrons' plasma energy is 4.29 eV (3.8 along a, 5.4 along b and 3.5 along c). The plasmon is given for light polarised along b, where the crystal conducts best. That polarisation's ε₁ first rises through zero at 2.28 eV, but with an ε₂ of 9.1 that is too damped to count as a plasmon. The lowest zero that is sharp, or has little loss, is the plasmon at 8.27 eV.", "For light polarised along b, the ε₂ of the transitions between bands is already over 1 at 0.3 eV, the lowest energy that is looked at, so no onset is given. A clear window, in which it stays under 1 just above the plasmon, is looked for only where the plasmon lies under 5 eV.", "At 633 nm, by axis, ε is 3.5 + 8.4i along a, −2.3 + 12i along b and 0.49 + 11i along c. Depending on the polarisation, it reflects 34% along a, 49% along b and 42% along c, a contrast of 16 points by the unrounded values.", "The absorption of a small sphere of it in water has no strong, clear peak between 0.5 and 5 eV, but rises to 76 μm² per μm³ by 5 eV. The sphere's plasmon needs ε₁ near −3.5 and a small ε₂.", "From 3.78 eV to 6.80 eV, ε₁ is negative for one polarisation and positive for another, and that is the widest of several such stretches. But to count as hyperbolic it has to be larger in size than ε₂ in both, and no such range is 0.05 eV wide. Within that stretch it comes nearest at 4.05 eV, where ε is 1.8 + 3.6i along a, −2.6 + 5.0i along b and −0.89 + 5.1i along c."]}, "run_times": {"this_property": ["r²SCAN single point with independent-particle optics (8 atoms, 294 k-points, 147-point k-mesh for the optics, 140 bands, k·p interpolation between the k-points): 2.0 min on 4 vCPUs (AMD EPYC)."]}}